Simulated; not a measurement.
{"formula": "Y5CSe4", "space_group": "I4/mmm", "property": "orbital make-up of the electronic states", "method": {"name": "r²SCAN, with Löwdin's projections of the states", "program": "our DFT code", "known_error": "In our tests on 61 crystals, our DFT code and VASP agreed within 0.05 eV on a centre and 1 point on a share nine times in ten, but another choice of orbitals often changes a share by 10 to 60% of itself, and typically moves a centre by 0.1 eV, or by 0.3 for an early metal's d and 0.7 for a metal's p."}, "notes": ["Our DFT code projects the states on free atoms' orbitals, made orthogonal by Löwdin's method, and our own script averages over energy, so counts and shares are approximate.", "A shell's centre is the mean energy of the middle 80% of its filled states, over all its element's atoms, and its marks are the means around their 10% and 90% points. Its count includes its share of the bonds, so a formally empty shell has one too.", "Energies are from the Fermi level, and states are counted down to −17 eV. A shell may have gaps between its marks, so its centre is a mean and needn't be a level. Weight in a distant band can pull a mark far out, and the centre too.", "Densities of states are of both spins, and are converged to about 5%, except beside narrow peaks and in dips. Those at the Fermi level are averaged over about 0.1 eV, so beside a steep edge they take in its tail.", "The rest of the states lies in shells that aren't named, such as most elements' outer s, or in no orbital, as between the atoms. Most metals' empty p shells aren't projected on, so their neighbours' counts and shares take in part of that weight.", "The d shell of Y is wide enough to take in part of the neighbours' states, so its weight in the filled states and at the Fermi level can be too high.", "These states are calculated without spin–orbit coupling, which would split Se 4p."], "values": {"filled_shells": {"Y 4d": {"electrons_per_atom": 2.1, "centre_eV": null, "lower_mark_eV": null, "upper_mark_eV": -0.4}, "C 2p": {"electrons_per_atom": 3.4, "centre_eV": -1.98, "lower_mark_eV": -2.7, "upper_mark_eV": -1.3}, "Se 4p": {"electrons_per_atom": 4.6, "centre_eV": -4.92, "lower_mark_eV": -6.1, "upper_mark_eV": -3.9}}, "states_at_the_fermi_level_per_eV_per_atom": 0.34, "mean_states_per_eV_per_atom_in_ranges_from_the_fermi_level": {"−1.5 to 0 eV": 0.23, "−0.3 to 0 eV": 0.33, "0 to 0.3 eV": 0.36, "0 to 1.5 eV": 0.45}, "shares_at_the_fermi_level_percent": {"Y 4d": 84, "Se 4p": 7, "C 2p": 3, "the rest": 6}, "states_at_the_fermi_level_per_eV_per_atom_of_its_element": {"Y 4d": 0.58, "C 2p": 0.095, "Se 4p": 0.061}}, "structure": {"cell": {"a": 3.979, "c": 28.646}, "sites": [["Y", "2a", 0, 0, 0], ["Y", "4e", 0, 0, 0.2056], ["Y", "4e", 0, 0, 0.4178], ["C", "2b", 0, 0, 0.5], ["Se", "4e", 0, 0, 0.1004], ["Se", "4e", 0, 0, 0.3071]], "relaxed_in": "r²SCAN", "starting_structure": "a calculated one from the Alexandria database"}, "ground_state": {"method": "r²SCAN", "program": "our DFT code", "energy_above_hull_meV_per_atom": 83, "magnetic_order": "none"}, "notes_on_the_results": {"notes": ["Part of Y 4d lies far down, among the s bands, which pull its lower mark down to −10.3 eV, and can pull its centre too, which comes out at −3.56 eV, so neither is given as a value.", "Within 1.5 eV of the Fermi level the density of states, per eV and atom and averaged over about 0.1 eV, is highest (0.56) at the upper end of that range. Within 1.5 eV of the Fermi level it is lowest (0.13) at −1.15 eV.", "The remaining notes are on the crystal's structure and ground state.", "Another structure of this formula, one from OQMD in space group I4/m, lies 54 meV per atom below the crystal."]}, "run_times": {"this_property": ["Our DFT code, r²SCAN single point with density of states (10 atoms, 9×9×9 k-mesh, 17×17×17 k-mesh for the density of states): 47 s on 16 vCPUs (Intel Xeon)."]}}